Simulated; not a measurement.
{"formula": "CaRuIrP2", "space_group": "P3_221", "property": "Mössbauer parameters", "of": {"nucleus": "193Ir"}, "method": {"name": "r²SCAN", "program": "dft", "known_error": "These runs use's own PAW data, which differ from the ground state's."}, "notes": ["Spin–orbit coupling is left out, which can move the gradients at and beside Ir. In our tests it moved some heavy elements' by next to nothing, and Bi's in Bi₂Se₃ by over half."], "values": {"sites": {"Ir": {"isomer_shift_mm_per_s": 0.38, "quadrupole_splitting_mm_per_s": 1.1, "Vzz_1e21_V_per_m2": 7.11, "asymmetry": 0.12, "Vzz_axis": "at 65° to its shortest bond (to P)"}}}, "structure": {"cell": {"a": 6.608, "c": 6.989}, "sites": [["Ca", "3a", 0.396, 0, "2/3"], ["Ru", "3a", 0.8577, 0, "2/3"], ["Ir", "3b", 0.475, 0, "1/6"], ["P", "6c", 0.1079, 0.7756, 0.0401]], "relaxed_in": "r²SCAN", "starting_structure": "a calculated one, made by putting other elements into a structure from the Materials Project or the Crystallography Open Database and relaxing it with the learned potential PET-OMat"}, "ground_state": {"method": "r²SCAN", "program": "dft", "energy_above_hull_meV_per_atom": 43, "magnetic_order": "none"}, "notes_on_the_results": {"notes": ["The parameters are for atoms at rest. Velocities are for the γ ray of 73 keV. The splitting has the sign of eQVzz, for the ground level's tabulated quadrupole moment Q of +751 mb (Stone, IAEA, INDC(NDS)-0833, 2021).", "By Löwdin's projections in the DFT code, Ir's d orbitals hold 8.08 electrons, and dxy + dx²−y² − (dxz + dyz)/2 − dz² is −0.18, with z along the axis of Vzz. These counts move charge from anions to cations, so they compare only between sites with like neighbours, and to about 0.03 electron. A positive imbalance makes Vzz more positive, but uneven p orbitals, which aren't counted, often outweigh it.", "The isomer shift is against Ir metal, from the density at the nucleus by a straight line that is fitted to the measured shifts of 7 sites. So few sites make the known error itself unsure, and five of them are complex ions, which we calculated in salts of our own choice."]}, "run_times": {"this_property": ["r²SCAN single point with electric field gradients (15 atoms, 900 k-points): 1.7 min on 4 vCPUs (Intel Xeon).", "r²SCAN single point with electric field gradients on a coarser k-mesh as a check (15 atoms, 448 k-points): 78 s on 4 vCPUs (Intel Xeon).", "r²SCAN single point (15 atoms, 448 k-points): 18 s on 16 vCPUs (AMD EPYC).", "Together these used 17 vCPU-minutes."]}}